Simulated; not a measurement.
{"formula": "PdIn", "space_group": "Pm-3m", "property": "surface energy and work function", "of": {"face": "(1 1 1)", "terminations": ["Pd, with In at 0.94 Å beneath it as cut", "In, with Pd at 0.94 Å beneath it as cut"]}, "method": {"name": "r²SCAN on a slab", "program": "dft", "known_error": "In our r²SCAN tests, work functions were 0.2 eV too low on average and up to 0.7 (37 faces of 16 crystals), and five elements' mean surface energies within 21% of measurement; compounds' are untested."}, "notes": ["The surface stress is rough: in our test on one face of a metal, it went from 0.8 to 1.9 N/m with the mesh and the thickness.", "The cut breaks 32.5 Pd–In (2.83 Å), 16.2 In–In (3.27 Å) and 16.2 Pd–Pd (3.27 Å) bonds per nm², for the two new faces together.", "The slab's two sides differ, so its energy and stress are their means, and any pair of numbers is in the order of the terminations.", "The slab is bare and stoichiometric. A learned potential (PET-OMat) chose its cut and starting positions, from which r²SCAN relaxed it, with its middle held. A reconstruction may have been missed, and no other thickness was tried.", "The remaining notes are on the crystal's structure and ground state.", "A real form can lie above another if it is made at high pressure or temperature. DFT can also misrank two forms, as r²SCAN puts rutile above anatase, and hcp Co above bcc."], "caution": "The crystal's structure or ground state is in some doubt; see the notes after the results.", "structure": {"cell": {"a": 3.267}, "sites": [["Pd", "1a", 0, 0, 0], ["In", "1b", 0.5, 0.5, 0.5]], "relaxed_in": "r²SCAN", "starting_structure": "a calculated one from the Materials Project", "slab": {"atoms": 16, "thickness_A": 15.1, "surface_cell": {"a": 4.62, "b": 4.62, "gamma": 60.0}}}, "values": {"mean_surface_energy_J_per_m2": 1.07, "work_function_eV": [4.43, 4.47], "mean_tensile_surface_stress_averaged_over_directions_N_per_m": 2.1, "outer_atoms_move_out_from_slab_middle_A": [{"Pd": -0.34}, {"In": 0.03}]}, "ground_state": {"method": "r²SCAN", "program": "dft", "energy_above_hull_meV_per_atom": 6, "magnetic_order": "none"}, "notes_on_the_results": {"notes": ["Another cut of this face gives 1.01 J/m².", "The remaining notes are on the crystal's structure and ground state.", "Another structure of this formula, one built by analogy with a form of PdAl, in space group P2_13, lies 6 meV per atom below the crystal."]}, "run_times": {"this_property": ["The learned potential PET-OMat, screening and relaxations of candidate slabs, 3 runs (at most 112 atoms): from 18 s (1 face) to 42 s (7 faces) on 16 vCPUs, summing to 85 s.", "r²SCAN relaxation in a fixed cell, 6 runs (cell with vacuum): from 23 s (10 atoms, 144 k-points, 4 steps) to 96 s (32 atoms, 40 k-points, 4 steps) on 16 vCPUs, summing to 5.3 min.", "r²SCAN single point, 4 runs (cell with vacuum): from 11 s (14 atoms, 204 k-points) to 49 s (32 atoms, 84 k-points) on 16 vCPUs (AMD EPYC), summing to 2.0 min.", "r²SCAN single point, 8 runs: from 4 s (2 atoms, 5,780 k-points) to 35 s (4 atoms, 2,940 k-points) on 4 vCPUs (AMD EPYC), summing to 2.3 min.", "Together these used 2.5 vCPU-hours.", "These runs were for 6 cuts of its faces together."]}}